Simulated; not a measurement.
{"formula": "SrCa2O3", "space_group": "P-3m1", "property": "surface energy and band edges", "of": {"face": "(1 0 -1 1)", "termination": "half a plane of Sr, with O at 0.43 Å beneath it as cut"}, "method": {"name": "r²SCAN on a slab, with HSE06 for the band edges that are marked so", "program": "dft", "known_error": "In our tests on ten faces, ionisation energies were on average 0.4 eV off in HSE06 and 0.8 in r²SCAN, and up to 1.1 and 1.7 too low (MgO), and seven faces' affinities 0.3 and 0.4 eV off on average, and up to 0.9 and 1.2; the surface energy is untested."}, "notes": ["The band edges are the crystal's own, and leave out the face's states in the gap.", "The cut leaves half of one plane on each side, and a face that ends in a whole plane can have very different values.", "The cut breaks 12.7 Ca–O (2.43 Å) and 9.5 Sr–O (2.53 Å) bonds per nm², for the two new faces together.", "The slab is bare and stoichiometric. A learned potential (PET-OMat) chose its cut and starting positions, from which r²SCAN relaxed it, with its middle held. A reconstruction may have been missed.", "The remaining notes are on the crystal's structure and ground state.", "The gap in r²SCAN is typically 20 to 30% too narrow, by our tests."], "caution": "Some of these results are doubtful; see the notes after them.", "values": {"surface_energy_J_per_m2": 1.03, "ionisation_energy_eV": 3.56, "electron_affinity_eV": -0.39, "ionisation_energy_hse06_eV": 4.16, "electron_affinity_hse06_eV": -0.84, "gap_at_face_eV": 2.72, "filled_surface_states_above_valence_top_eV": 0.12, "empty_surface_states_below_conduction_bottom_eV": 1.1, "tensile_surface_stress_averaged_over_directions_N_per_m": 1.2, "outer_atoms_move_out_from_slab_middle_A": {"Sr": 0.23}}, "structure": {"cell": {"a": 3.474, "c": 8.536}, "sites": [["Sr", "1a", 0, 0, 0], ["Ca", "2d", "1/3", "2/3", 0.3401], ["O", "1b", 0, 0, 0.5], ["O", "2d", "1/3", "2/3", 0.8198]], "relaxed_in": "r²SCAN", "starting_structure": "a calculated one from the Open Quantum Materials Database", "slab": {"atoms": 84, "thickness_A": 19.9, "surface_cell": {"a": 6.95, "b": 9.22, "gamma": 79.1}}}, "ground_state": {"method": "r²SCAN", "program": "dft", "energy_above_hull_meV_per_atom": 25, "magnetic_order": "none"}, "notes_on_the_results": {"notes": ["The lowest of the face's empty states lies only 0.71 eV under the vacuum level, and so may reach well outside the face."]}, "run_times": {"this_property": ["The learned potential PET-OMat, first guess at the structure, which DFT may not use (6 atoms): 14 s on 4 vCPUs (AMD EPYC).", "The learned potential PET-OMat, screening and relaxations of candidate slabs, 3 runs (at most 128 atoms): from 28 s (1 face) to 2.5 min (14 faces) on 16 vCPUs, summing to 3.6 min.", "r²SCAN relaxation in a fixed cell (30 atoms, 10 k-points, cell with vacuum, 4 steps): 35 s on 4 vCPUs (Intel Xeon 6975P-C).", "r²SCAN relaxation in a fixed cell, 5 runs (cell with vacuum): from 28 s (48 atoms, 10 k-points, 4 steps) to 53 s (60 atoms, 6 k-points, 7 steps) on 16 vCPUs (AMD EPYC), summing to 3.7 min.", "r²SCAN single point, 5 runs: from 6 s (6 atoms, 120 k-points) to 46 s (30 atoms, 12 k-points, cell with vacuum) on 4 vCPUs, summing to 1.8 min.", "r²SCAN single point, 7 runs (cell with vacuum): from 18 s (60 atoms, 4 k-points) to 59 s (84 atoms, 9 k-points) on 16 vCPUs (AMD EPYC), summing to 4.0 min.", "r²SCAN single point with band energies, 3 runs (cell with vacuum): from 60 s (48 atoms, 12 k-points, bands at 23 k-points) to 1.8 min (90 atoms, 9 k-points, bands at 14 k-points) on 16 vCPUs (AMD EPYC), summing to 4.2 min.", "r²SCAN single point with band energies, 2 runs (6 atoms, bands at 1 k-point): 4 s (81 k-points) and 4 s (72 k-points) on 4 vCPUs (AMD EPYC).", "HSE06 single point with band energies (6 atoms, 81 k-points, bands at 1 k-point): 9 s on 16 vCPUs (AMD EPYC).", "HSE06 single point, 3 runs (cell with vacuum): from 3.9 min (30 atoms, 8 k-points) to 90 min (60 atoms, 4 k-points) on 16 vCPUs (AMD EPYC), summing to 2.6 h.", "Together these used 46 vCPU-hours.", "These runs were for 3 cuts of its faces together."]}}